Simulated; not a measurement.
{"formula": "MnCoSn4", "space_group": "I4/m", "property": "magnetic moments under pressure", "method": {"name": "r²SCAN, from cells of slightly less and more volume with the shape and atoms relaxed, at 0 K", "program": "dft", "known_error": "In our tests of r²SCAN on three strongly magnetic metals, the net moment's fall with pressure was within 12% of the measured one in two of them, but three times too small in YFe₂, and in 29 crystals whose d ln m/d ln V was 1 or more, another meta-GGA found no magnetic order in half, and typically differed by a factor of two in the rest."}, "notes": ["The values leave out spin–orbit coupling.", "The remaining notes are on the crystal's structure and ground state.", "r²SCAN puts the magnetic metals Cr, Fe and Co too low in energy beside many of their compounds, so one that has been made can seem unstable, most of all where that element is among its competing phases. r²SCAN puts grey tin, the reference for Sn, about 0.1 eV per atom too far below white tin, the metal (against the real difference in Mehl et al., arXiv:2010.07168). So a metal's formation energy can be about 0.1 eV too high for each Sn atom, as our fit to measured intermetallics also finds, with a wide scatter. That changes its energy above the hull only where elemental Sn is a competing phase.", "r²SCAN can give a metal moments that are too large, or that the real one lacks, and can choose the wrong order."], "caution": "The crystal's structure or ground state is in some doubt; see the notes after the results.", "structure": {"cell": {"a": 6.48, "c": 11.56}, "sites": [["Mn", "2a", 0, 0, 0], ["Mn", "2b", 0, 0, 0.5], ["Co", "4e", 0, 0, 0.2337], ["Sn", "16i", 0.1581, 0.333, 0.3644]], "relaxed_in": "r²SCAN", "starting_structure": "a calculated one from the Alexandria database"}, "values": {"log_moment_slope_with_log_volume": 1.04, "hydrostatic_bulk_modulus_GPa": 73.5}, "ground_state": {"method": "r²SCAN", "program": "dft", "energy_above_hull_meV_per_atom": 136, "magnetic_order": "ferrimagnetic"}, "notes_on_the_results": {"notes": ["With 2% less and more volume (steps of 0.02 in ln V), and the shape and atoms relaxed, in the same magnetic order, the pressure changes by +1.55 and −1.39 GPa, which is a bulk modulus of 73.5 GPa. Each 1% of volume changes a by 0.34% and c by 0.32%.", "The integral of the spin density's size, which is 0.94 μB per atom, changes by −2.10% when squeezed and by +2.05% when stretched, so d ln m/d ln V is 1.04. The net moment changes by −0.003 and +0.003 μB per formula unit.", "The remaining notes are on the crystal's structure and ground state.", "The crystal's relaxation began in space group I4/mcm with 12 atoms in the primitive cell, and didn't keep that symmetry.", "Another structure of this formula, one from the Materials Project in space group I422, lies 10 meV per atom below the crystal.", "Against the structure on which the magnetic orders were first compared, the lowest one's relaxation strains the crystal by up to 2.1% and shifts atoms by up to 0.18 Å."]}, "run_times": {"this_property": ["r²SCAN relaxation in a fixed cell, 5 runs (12 atoms, 432 k-points, spin-polarised): from 30 s (1 step) to 46 s (3 steps) on 16 vCPUs (AMD EPYC), summing to 3.1 min."]}}